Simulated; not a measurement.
{"material": "amorphous Si₈₀N₂₀ at 2.373 g/cm³", "family": "covalent amorphous films", "design": {"base": "Si", "second": "N", "second_percent": 20, "third": null, "third_percent": 0, "fourth": null, "fourth_percent": 0, "packing": 95}, "nominal_atomic_percent": {"N": 20.0, "Si": 80.0}, "method": "One cell of this glass, which learned potentials quenched from the melt and DFT then relaxed. One cell's values scatter about the glass's. Springs hindered gas molecules from forming while it was hot, and where there is Si they also hinder any O from bonding to C or H. The density is an input. So fast a quench leaves far more dangling bonds than a real film has, and the composition may really crystallise or unmix. VASP then calculated the cells in r²SCAN+rVV10 at one k-point, without spin. A cell counts as relaxed if no force is over 0.15 eV/Å. A learned potential proposes how the ions follow a strain or a field, and directions in which it slides are pinned. That can leave one cell's modulus a fifth too high. The moduli are Voigt's averages, an upper bound. Neighbours are counted within 0.4 Å of the sum of their covalent radii but not across four-membered rings, and their means are over the atoms other than hydrogen. The mean bond length averages each kind of bond's median, and leaves out bonds to hydrogen. The formation energy is from the elements' crystals and molecules, whose runs had their own cutoff and k-meshes, with no correction. The electrons' responses are plain r²SCAN's. The spectrum is of independent electrons on a finer mesh, with the empty bands raised by HSE06's shift. The index is at 633 nm, from ε∞ in a finite field, with that spectrum's dispersion. A defect's absorption can pull a cell's index below √ε∞.", "check_against_measurements": {"summary": "Against measurements on deposited films, at their measured densities, this method's mean error, and its root-mean-square error in a change, were: Young's modulus 15% high and 31% (9 cases, and 4 with no value); index 31% high and 76% (10 cases, and 7 with no value); dielectric constant κ 4% low and 23% (13 cases, and 1 with no value). Over amorphous materials of all sorts, they were 1% high and 2% for 50 bond lengths, and 1% high and 13% for 53 coordination numbers. The index did no better than predicting no change. No formation energy or thermal conductivity was compared.", "properties": {"Young's modulus": {"bar": "missed, with an error in a change of 31%, against a bar of 22% and 143% for predicting no change", "least_change_taken_as_resolved": "37%"}, "dielectric constant κ": {"bar": "missed, with an error in a change of 23%, against a bar of 15% and 40% for predicting no change", "least_change_taken_as_resolved": "27%"}, "mean bond length": {"bar": "missed, with an error in a change of 2.7% among films, against a bar of 2% and 22% for predicting no change", "least_change_taken_as_resolved": "4%"}, "mean coordination number": {"bar": "missed, with an error in a change of 13% (15% among films), against a bar of 10% and 69% for predicting no change", "least_change_taken_as_resolved": "17%"}}, "failed": {"refractive index": "an error in a change of 76%, against a bar of 3.5% and 18% for predicting no change"}}, "atoms_in_the_cell": {"N": 20, "Si": 80}, "density_g_per_cm3": 2.373, "youngs_modulus_gpa": 136.509, "mean_coordination": 3.8, "mean_bond_length_angstrom": 2.18, "formation_energy_ev_per_atom": -0.14, "pressure_gpa": -1.657, "bulk_modulus_gpa": 91.018, "shear_modulus_gpa": 54.602, "failures": [], "structure_from_the_learned_potential": {"cubic_cell_side_angstrom": 12.092, "positions_angstrom": {"N": [[4.717, 0.391, 9.579], [4.358, 10.876, 4.763], [5.26, 1.423, 3.84], [7.6, 5.027, 6.064], [10.466, 10.909, 7.465], [7.328, 2.436, 5.373], [4.78, 10.421, 7.523], [2.417, 11.927, 7.92], [4.506, 1.003, 6.617], [3.359, 3.189, 8.244], [8.944, 3.043, 7.677], [5.177, 8.813, 9.84], [4.684, 3.52, 5.689], [2.658, 9.671, 9.35], [0.229, 11.042, 9.4], [3.412, 8.072, 7.305], [2.592, 0.735, 4.283], [6.012, 4.038, 3.252], [0.968, 9.636, 7.049], [6.204, 3.039, 7.882]], "Si": [[10.316, 7.648, 6.587], [1.046, 6.891, 5.043], [0.48, 5.585, 1.432], [9.053, 3.155, 9.412], [8.768, 5.177, 4.748], [1.034, 0.918, 5.065], [1.532, 10.528, 8.416], [7.609, 4.641, 2.831], [8.009, 7.668, 11.51], [1.592, 6.925, 11.879], [2.303, 0.344, 2.554], [1.989, 2.244, 10.7], [9.882, 0.959, 10.045], [9.326, 0.261, 1.517], [6.666, 7.874, 9.596], [1.149, 0.922, 7.342], [7.514, 3.425, 6.797], [4.126, 7.822, 3.196], [3.51, 6.404, 7.859], [8.844, 8.19, 8.406], [7.497, 5.894, 0.875], [11.654, 7.141, 3.164], [10.012, 7.342, 10.35], [4.643, 2.667, 7.181], [10.737, 3.978, 5.35], [4.769, 3.852, 1.92], [1.07, 10.454, 2.918], [11.48, 9.081, 1.806], [5.722, 6.128, 8.526], [5.748, 10.221, 1.06], [8.156, 11.412, 9.994], [0.269, 10.649, 11.084], [2.641, 10.324, 10.993], [4.198, 0.004, 1.02], [4.082, 9.173, 8.517], [10.908, 4.226, 0.253], [11.063, 0.39, 11.987], [11.759, 2.451, 3.91], [2.414, 4.359, 2.409], [11.402, 9.81, 6.467], [1.216, 2.38, 2.19], [1.608, 2.848, 8.429], [5.483, 10.166, 5.91], [11.298, 0.038, 8.393], [9.575, 7.347, 4.402], [4.23, 5.219, 5.818], [8.161, 9.224, 3.99], [4.186, 0.507, 4.899], [3.809, 7.361, 0.755], [2.144, 8.648, 6.183], [10.129, 2.123, 6.748], [11.821, 8.423, 11.628], [5.853, 2.879, 4.548], [11.761, 5.745, 6.577], [2.101, 5.876, 9.732], [4.579, 9.137, 11.503], [0.22, 2.347, 0.129], [8.824, 10.448, 7.876], [4.149, 11.994, 7.934], [0.305, 4.857, 8.658], [6.336, 0.765, 10.305], [10.105, 0.801, 3.642], [7.851, 9.955, 12.079], [9.222, 10.035, 1.922], [5.279, 5.524, 0.394], [2.91, 5.932, 4.075], [8.578, 3.709, 0.846], [5.503, 4.648, 10.361], [10.507, 4.963, 10.127], [11.638, 11.226, 4.518], [6.089, 8.144, 4.718], [3.464, 0.41, 10.857], [6.742, 2.91, 9.564], [7.728, 10.912, 5.776], [3.407, 3.916, 9.881], [5.411, 1.597, 2.063], [8.491, 1.091, 5.328], [6.32, 6.208, 6.228], [3.074, 9.709, 4.245], [7.402, 1.525, 0.655]]}}, "structure_relaxed_by_dft": {"cubic_cell_side_angstrom": 12.092, "positions_angstrom": {"N": [[4.582, 0.349, 9.453], [4.375, 10.889, 4.695], [5.21, 1.504, 3.83], [7.579, 4.98, 6.129], [10.486, 10.853, 7.46], [7.293, 2.41, 5.42], [4.722, 10.393, 7.439], [2.349, 11.885, 7.851], [4.443, 0.994, 6.569], [3.324, 3.169, 8.27], [8.897, 3.021, 7.753], [5.191, 8.784, 9.749], [4.701, 3.541, 5.78], [2.659, 9.645, 9.324], [0.217, 10.994, 9.405], [3.402, 8.019, 7.289], [2.562, 0.723, 4.273], [5.95, 4.162, 3.348], [0.961, 9.557, 7.055], [6.177, 2.899, 7.989]], "Si": [[10.311, 7.616, 6.568], [1.042, 6.87, 5.047], [0.565, 5.649, 1.425], [9.01, 3.084, 9.486], [8.761, 5.125, 4.819], [1.003, 0.905, 5.068], [1.506, 10.484, 8.398], [7.529, 4.774, 2.92], [8.022, 7.669, 11.481], [1.689, 6.988, 11.869], [2.268, 0.36, 2.538], [1.92, 2.258, 10.662], [9.892, 0.931, 10.053], [9.474, 0.286, 1.614], [6.662, 7.794, 9.563], [1.092, 0.907, 7.34], [7.467, 3.369, 6.882], [4.117, 7.79, 3.217], [3.471, 6.364, 7.878], [8.864, 8.136, 8.408], [7.519, 5.946, 0.917], [11.66, 7.14, 3.181], [10.039, 7.298, 10.355], [4.609, 2.622, 7.237], [10.725, 3.949, 5.389], [4.754, 3.964, 1.966], [1.091, 10.44, 2.915], [11.501, 9.073, 1.834], [5.685, 6.032, 8.567], [5.954, 11.036, 0.097], [8.211, 11.35, 9.916], [0.249, 10.61, 11.083], [2.633, 10.33, 10.957], [4.137, 0.196, 0.972], [4.064, 9.149, 8.462], [11.028, 4.287, 0.228], [11.096, 0.393, 11.987], [11.746, 2.462, 3.927], [2.41, 4.363, 2.403], [11.416, 9.769, 6.451], [1.191, 2.397, 2.209], [1.556, 2.848, 8.406], [5.476, 10.162, 5.861], [11.308, 12.091, 8.391], [9.548, 7.296, 4.396], [4.21, 5.223, 5.859], [8.173, 9.21, 4.017], [4.165, 0.522, 4.862], [3.972, 7.496, 0.753], [2.154, 8.624, 6.164], [10.111, 2.122, 6.807], [11.838, 8.399, 11.659], [5.834, 2.919, 4.606], [11.759, 5.726, 6.574], [2.087, 5.865, 9.75], [4.67, 9.262, 11.387], [0.228, 2.35, 0.141], [8.847, 10.384, 7.84], [4.058, 11.956, 7.836], [0.294, 4.853, 8.653], [6.164, 0.424, 10.254], [10.144, 0.762, 3.758], [8.071, 9.957, 11.999], [9.243, 10.066, 1.955], [5.304, 5.549, 0.375], [2.895, 5.9, 4.093], [8.708, 3.88, 0.837], [5.504, 4.541, 10.397], [10.488, 4.92, 10.119], [11.664, 11.17, 4.541], [6.1, 8.106, 4.738], [3.341, 0.422, 10.763], [6.7, 2.711, 9.704], [7.722, 10.91, 5.776], [3.373, 3.901, 9.918], [5.395, 1.733, 2.072], [8.479, 1.079, 5.379], [6.319, 6.179, 6.28], [3.078, 9.7, 4.248], [7.713, 1.818, 1.202]]}}, "run_times": ["melt and quenches on learned NEPs in LAMMPS, and an anneal on PET-MAD-S 1.6, 6 runs (100 atoms): 2,714 to 4,028 s each on 4 vCPUs (AMD EPYC, Intel Xeon).", "r²SCAN+rVV10 relaxation in VASP, 6 runs (100 atoms): 281 to 1,585 s each on 16 vCPUs (AMD EPYC, Intel Xeon).", "r²SCAN response to a field in VASP, 3 runs (100 atoms): 1,298 to 3,711 s each on 16 vCPUs (AMD EPYC, Intel Xeon).", "r²SCAN+rVV10 force constants in VASP, 3 runs (100 atoms): 560 to 1,001 s each on 16 vCPUs (AMD EPYC, Intel Xeon).", "r²SCAN+rVV10 elastic constants in VASP, 6 runs (100 atoms): 723 to 1,450 s each on 16 vCPUs (AMD EPYC, Intel Xeon).", "HSE06 levels in VASP, 4 runs (100 atoms): 97 to 155 s each on 16 vCPUs (AMD EPYC, Intel Xeon).", "r²SCAN optical spectrum in VASP, 4 runs (100 atoms): 605 to 889 s each on 16 vCPUs (AMD EPYC).", "r²SCAN response to a field in VASP, with no result: 42 s on 16 vCPUs (Intel Xeon)."]}